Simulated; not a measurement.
{"formula": "Rb2N2Te", "space_group": "C2/c", "property": "relaxed structure and formation energy", "method": {"name": "r²SCAN+rVV10", "program": "dft"}, "notes": ["A learned potential took the relaxation's first steps, and DFT finished it. No distortion of lower symmetry was looked for, except any that an order of spins or orbitals brings, so the crystal may be unstable against one.", "The values with spin–orbit coupling rest on a further run, with no atom moved. All the others leave it out.", "The hull is built from a list of measured and predicted phases of these elements, in the same method. Most of those were relaxed by a learned potential and then loosely by DFT, which in a few left the potential's cell as it was.", "The formation energy is relative to bcc Rb, N₂ molecules and trigonal Te.", "Our list of phases has no other structure of this formula, so none was compared.", "The gap in r²SCAN+rVV10 is typically 20 to 30% too narrow, by our tests.", "With spin–orbit coupling a gap in r²SCAN+rVV10 is usually too narrow, so it needn't be nearer the real one than the gap without."], "structure": {"cell": {"a": 10.422, "b": 6.019, "c": 10.423, "beta": 109.5}, "sites": [["Rb", "8f", 0.1254, 0.2494, 0.1245], ["N", "8f", 0.2313, 0.1753, 0.5188], ["Te", "4e", 0, 0.7496, 0.25]], "relaxed_in": "r²SCAN+rVV10", "before_relaxation": {"source": "a calculated one from the Alexandria database", "space_group": "C2/c", "cell": {"a": 10.673, "b": 6.141, "c": 10.679, "beta": 109.31}, "sites": [["Rb", "8f", 0.1257, 0.246, 0.1241], ["N", "8f", 0.2312, 0.1754, 0.5185], ["Te", "4e", 0, 0.7468, 0.25]]}}, "values": {"formation_energy_eV_per_atom": -0.766, "energy_above_hull_meV_per_atom": 0, "cohesive_energy_eV_per_atom": 3.52, "band_gap_eV": 1.85, "gap_is_direct": false, "least_direct_gap_eV": 1.97, "density_g_per_cm3": 3.52, "volume_Å3_per_atom": 30.81, "magnetic_order": "none", "formation_energy_with_spin_orbit_eV_per_atom": -0.764, "band_gap_with_spin_orbit_eV": 1.67, "least_direct_gap_with_spin_orbit_eV": 1.79, "dimensions_of_bonding": 3, "is_polar": false, "nearest_neighbours_Å": {"N–N": 1.1, "Rb–N": 3.13, "Rb–Te": 3.68}, "neighbours": {"Rb": "4 N (1 at 3.13 and 3 at 3.54 Å) and 4 Te (2 at 3.68 and 2 at 3.69 Å) [3 more N at 3.90 to 3.91 Å]", "N": "1 N at 1.10 Å and 4 Rb (1 at 3.13 and 3 at 3.54 Å)", "Te": "8 Rb (4 at 3.68 and 4 at 3.69 Å)"}, "lowest_mixture_of_other_formulas": [{"formula": "Rb2Te", "space_group": "Pnma", "share_of_atoms": 0.6, "formation_energy_eV_per_atom": -1.198, "structure_is_from": "the Materials Project"}, {"formula": "N2", "space_group": "P4_2/mnm", "share_of_atoms": 0.4, "formation_energy_eV_per_atom": -0.047, "structure_is_from": "the Materials Project"}], "energy_above_that_mixture_meV_per_atom": -29}, "notes_on_the_results": {"notes": ["No moments survive from a start with parallel spins.", "The band gap is indirect, from the zone-boundary point k = (1, 0, 0) to Γ. The least direct gap lies at the zone-boundary point k = (1, 0, 0). Here k is in the reciprocal axes of the conventional cell."], "on_the_method": {"known_error": "On compounds with a large volume per atom in our tests, it missed measured formation enthalpies by 0.06 eV per atom and volumes by 1.7% on average. Its competing phases and elements may have used any of our builds. Put on one zero, their energies agreed within 0.13 meV per atom in nine of ten, but about one magnetic run in fifty ended in another state."}}, "run_times": {"relaxation_and_ground_state": ["The learned potential PET-MAD, first guess at the structure, which DFT may not use (10 atoms): 8 s on 4 vCPUs (AMD EPYC).", "r²SCAN+rVV10 single point, 3 runs (10 atoms): from 4 s (24 k-points) to 6 s (108 k-points) on 4 vCPUs (AMD EPYC), summing to 16 s.", "r²SCAN+rVV10 relaxation (10 atoms, 30 k-points, 5 steps): 9 s on 16 vCPUs (Intel Xeon).", "r²SCAN+rVV10 single point with band energies (10 atoms, 32 k-points, bands at 80 k-points): 11 s on 16 vCPUs (Intel Xeon).", "r²SCAN+rVV10 single point with band energies (10 atoms, 32 k-points, bands at 33 k-points): 19 s on 4 vCPUs (Intel Xeon).", "r²SCAN+rVV10+SOC single point with band energies, 2 runs (10 atoms, 24 k-points): 10 s (bands at 10 k-points) and 12 s (with a search for the band edges over many further k-points) on 16 vCPUs (Intel Xeon).", "Together these used 14 vCPU-minutes."]}}